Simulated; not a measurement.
{"formula": "NbNi12Sn3", "space_group": "P4/mmm", "property": "relaxed structure and formation energy", "method": {"name": "r²SCAN", "program": "dft", "known_error": "On alloys and other crystals with few anions or none in our tests, it missed measured formation enthalpies by 0.05 eV per atom and volumes by 1.5% on average. Its competing phases and elements may have used any of our builds. Put on one zero, their energies agreed within 0.13 meV per atom in nine of ten, but about one magnetic run in fifty ended in another state."}, "notes": ["A learned potential took the relaxation's first steps, and DFT finished it. No distortion of lower symmetry was looked for, except any that an order of spins or orbitals brings, so the crystal may be unstable against one.", "The values with spin–orbit coupling rest on a further run, with no atom moved. All the others leave it out.", "The hull is built from a list of measured and predicted phases of these elements, in the same method. Most of those were relaxed by a learned potential and then loosely by DFT, which in a few left the potential's cell as it was.", "In our tests the cohesive energies of 22 transition metals missed by 0.4 eV per atom on average, and a compound carries its elements' errors in proportion.", "The states at the Fermi level are averaged over about 0.1 eV.", "A label such as Ni1 counts that element's sites, in the structure's order.", "The formation energy is relative to bcc Nb, ferromagnetic fcc Ni and grey Sn.", "Our list of phases has no other structure of this formula, so none was compared.", "r²SCAN puts grey tin, the reference for Sn, about 0.1 eV per atom too far below white tin, the metal (against the real difference in Mehl et al., arXiv:2010.07168). So a metal's formation energy can be about 0.1 eV too high for each Sn atom, as our fit to measured intermetallics also finds, with a wide scatter. That changes its energy above the hull only where elemental Sn is a competing phase."], "values": {"formation_energy_eV_per_atom": -0.173, "energy_above_hull_meV_per_atom": 0, "cohesive_energy_eV_per_atom": 4.68, "band_gap_eV": 0.0, "states_at_fermi_level_per_eV_per_atom": 0.23, "unenhanced_sommerfeld_coefficient_mJ_per_K2_per_mol_of_atoms": 0.54, "density_g_per_cm3": 9.64, "volume_Å3_per_atom": 12.41, "magnetic_order": "none", "formation_energy_with_spin_orbit_eV_per_atom": -0.173, "band_gap_with_spin_orbit_eV": 0.0, "states_at_fermi_level_with_spin_orbit_per_eV_per_atom": 0.23, "dimensions_of_bonding": 3, "is_polar": false, "nearest_neighbours_Å": {"Nb–Ni": 2.54, "Ni–Ni": 2.54, "Ni–Sn": 2.59}, "neighbours": {"Nb": "12 Ni (8 at 2.54 and 4 at 2.60 Å) [cuboctahedron]", "Ni1": "8 Ni at 2.54 Å and 4 Nb at 2.60 Å [cuboctahedron]", "Ni2, Ni3 and Ni5": "4 Sn at 2.59 to 2.61 Å and 8 Ni at 2.60 to 2.62 Å [cuboctahedron]", "Ni4": "2 Nb at 2.54 Å, 8 Ni (2 at 2.54, 4 at 2.60 and 2 at 2.62 Å) and 2 Sn at 2.65 Å [cuboctahedron]", "Sn1 and Sn2": "12 Ni at 2.59 to 2.65 Å [cuboctahedron]"}, "shortest_distances_of_other_pairs_Å": {"Nb–Sn": 3.66, "Sn–Sn": 3.67, "Nb–Nb": 3.68}, "lowest_mixture_of_other_formulas": [{"formula": "NbNi15Sn4", "space_group": "P4/mmm", "share_of_atoms": 0.938, "formation_energy_eV_per_atom": -0.165, "structure_is_from": "Alexandria"}, {"formula": "NbNi3", "space_group": "Pmmn", "share_of_atoms": 0.062, "formation_energy_eV_per_atom": -0.281, "structure_is_from": "the Materials Project"}], "energy_above_that_mixture_meV_per_atom": -1}, "structure": {"cell": {"a": 3.681, "c": 14.659}, "sites": [["Nb", "1a", 0, 0, 0], ["Ni", "1c", 0.5, 0.5, 0], ["Ni", "1d", 0.5, 0.5, 0.5], ["Ni", "2h", 0.5, 0.5, 0.2466], ["Ni", "4i", 0, 0.5, 0.1197], ["Ni", "4i", 0, 0.5, 0.3738], ["Sn", "1b", 0, 0, 0.5], ["Sn", "2g", 0, 0, 0.2495]], "relaxed_in": "r²SCAN", "before_relaxation": {"source": "a calculated one, made by putting other elements into a structure from the Materials Project or the Crystallography Open Database and relaxing it with the learned potential PET-OMat", "space_group": "P4/mmm", "cell": {"a": 3.72, "c": 14.768}, "sites": [["Nb", "1a", 0, 0, 0], ["Ni", "1c", 0.5, 0.5, 0], ["Ni", "1d", 0.5, 0.5, 0.5], ["Ni", "2h", 0.5, 0.5, 0.2465], ["Ni", "4i", 0, 0.5, 0.1199], ["Ni", "4i", 0, 0.5, 0.3737], ["Sn", "1b", 0, 0, 0.5], ["Sn", "2g", 0, 0, 0.25]]}}, "notes_on_the_results": {"notes": ["The relaxed crystal is itself among the listed phases, one from Alexandria.", "No lower state came from starting with parallel or opposed spins."]}, "run_times": {"relaxation_and_ground_state": ["The learned potential PET-OMat, first guess at the structure, which DFT may not use (16 atoms): 7 s on 4 vCPUs (AMD EPYC).", "r²SCAN single point, 7 runs: from 15 s (16 atoms, 200 k-points, light settings) to 62 s (32 atoms, 98 k-points, spin-polarised, light settings) on 4 vCPUs, summing to 4.2 min.", "r²SCAN single point, 3 runs (light settings): from 5 s (16 atoms, 196 k-points) to 45 s (32 atoms, 100 k-points, spin-polarised) on 16 vCPUs, summing to 57 s.", "r²SCAN single point, 2 runs (16 atoms): 3 s (1,014 k-points) and 3 s (196 k-points, spin-polarised, light settings) on one H100 GPU.", "r²SCAN relaxation (16 atoms, 196 k-points, 6 steps): 27 s on 16 vCPUs (Intel Xeon).", "r²SCAN single point with band energies (16 atoms, 256 k-points, bands at 123 k-points): 86 s on 4 vCPUs (Intel Xeon Platinum 8124M).", "r²SCAN single point with density of states (16 atoms, 98 k-points, 784-point k-mesh for the density of states): 37 s on 4 vCPUs (Intel Xeon 6975P-C).", "r²SCAN+SOC single point with density of states (16 atoms, 98 k-points, 784-point k-mesh for the density of states): 5 s on one H100 GPU.", "Together these used 48 vCPU-minutes and 11 s of an H100."]}}